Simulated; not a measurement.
{"formula": "SrCdGa3", "space_group": "I-4m2", "property": "plasma frequency and Fermi velocity", "method": {"name": "r²SCAN", "program": "The DFT code and BoltzTraP2 26.3.1", "known_error": "In our tests on 28 metals, its plasma frequencies missed the measured ones by 13% in the median and were mostly too high, most of all in the magnets Fe and FeSn, at 1.7 and 2.6 times the measured."}, "notes": ["BoltzTraP2 interpolated the bands from 444 irreducible k-points. The sums over the Fermi surface are at 300 K, without spin–orbit coupling. The plasma frequency is Drude's, unscreened. All electrons are taken to have one mean free path λ, which isn't calculated. Correlations that make electrons heavier are left out."], "structure": {"cell": {"a": 4.437, "c": 11.227}, "sites": [["Sr", "2a", 0, 0, 0], ["Cd", "2c", 0, 0.5, 0.25], ["Ga", "2d", 0, 0.5, 0.75], ["Ga", "4e", 0, 0, 0.3883]], "relaxed_in": "r²SCAN", "starting_structure": "a calculated one from the Alexandria database"}, "values": {"plasma_frequency_eV": 4.79, "rms_fermi_velocity_1e5_m_per_s": 9.21, "resistivity_times_mean_free_path_1e-16_ohm_m2": 20.5, "lowest_plasma_frequency_eV": 3.66, "highest_plasma_frequency_eV": 5.27, "resistivity_times_mean_free_path_along_best_axis_1e-16_ohm_m2": 17.6, "resistivity_times_mean_free_path_along_worst_axis_1e-16_ohm_m2": 30.5}, "ground_state": {"method": "r²SCAN", "program": "dft", "energy_above_hull_meV_per_atom": 13, "magnetic_order": "none"}, "notes_on_the_results": {"notes": ["The plasma frequency is 5.27 eV in the ab plane and 3.66 along c, with a root mean square of 4.79. On their own k-mesh, these sums have 0.23 states per eV and atom at the Fermi level.", "The resistivity times λ is 17.6 × 10⁻¹⁶ Ω m² in the ab plane and 30.5 along c, with a harmonic mean of 20.5."]}, "run_times": {"this_property": ["r²SCAN single point with band energies, 4 runs (5 atoms, 400 k-points): from 18 s (bands at 89 k-points) to 41 s (bands at 320 k-points) on 4 vCPUs (Intel Xeon), summing to 2.1 min.", "r²SCAN single point with band energies (5 atoms, 400 k-points, bands at 444 k-points): 16 s on 16 vCPUs (Intel Xeon).", "BoltzTraP2, band interpolation and Boltzmann transport, 3 runs (5 atoms, 3 bands): from 6 s (444 irreducible k-points) to 10 s (89 irreducible k-points) on 4 vCPUs (AMD EPYC), summing to 24 s.", "Together these used 14 vCPU-minutes."]}}